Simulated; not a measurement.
{"formula": "LiMoF4", "space_group": "P2_1/c", "property": "magnetic ground state among collinear orders", "method": {"name": "r²SCAN+U (U = 2.7 eV on Mo)", "program": "dft", "known_error": "On oxides and halides with a U in our tests, it told rightly whether a magnet has a net moment or is an antiferromagnet in 158 of 184, missed measured ordered moments by 0.3 μB on average, and gave an order to 10 of 11 that really have none. Its competing phases and elements may have used any of our builds. Put on one zero, their energies agreed within 0.13 meV per atom in nine of ten, but about one magnetic run in fifty ended in another state."}, "notes": ["The moments are spins alone, and a site's is that within a sphere whose radius is about 0.4 of its atom's shortest bond. That holds only a third to three quarters of a 4d or 5d ion's spin.", "A label such as F1 counts that element's sites, in the structure's order.", "The gap in r²SCAN+U may be too narrow, but a U on Mo or W can also open a gap in a crystal that is really a metal."], "caution": "Some of these results are doubtful; see the notes after them.", "structure": {"cell": {"a": 5.63, "b": 4.789, "c": 5.815, "beta": 113.26}, "sites": [["Li", "2a", 0, 0, 0], ["Mo", "2d", 0.5, 0, 0.5], ["F", "4e", 0.1631, 0.2165, 0.3411], ["F", "4e", 0.3389, 0.7029, 0.6555]], "relaxed_in": "r²SCAN+U (U = 2.7 eV on Mo)", "starting_structure": "a calculated one from the Alexandria database"}, "values": {"magnetic_order": "antiferromagnetic", "kind_of_order_is_decided_in_this_method": true, "net_moment_μB_per_formula_unit": 0.0, "site_moments_μB": {"Mo": [1.71, -1.71], "F1": [0.04, -0.04]}, "list_of_orders": [{"order": "the ground state's order (spins opposed in all of the Mo–Mo pairs at 3.77 Å, none at 4.79 Å and none at 5.63 Å)", "energy_meV_per_magnetic_atom": -1.4}, {"order": "spins opposed in all of the Mo–Mo pairs at 3.77 Å, none at 4.79 Å and all at 5.63 Å", "energy_meV_per_magnetic_atom": -1.3}, {"order": "spins opposed in half of the Mo–Mo pairs at 3.77 Å, none at 4.79 Å and none at 5.63 Å", "energy_meV_per_magnetic_atom": -0.8}, {"order": "spins opposed in half of the Mo–Mo pairs at 3.77 Å, none at 4.79 Å and all at 5.63 Å", "energy_meV_per_magnetic_atom": -0.7}, {"order": "parallel spins", "energy_meV_per_magnetic_atom": 0}]}, "ground_state": {"method": "r²SCAN+U", "program": "dft", "energy_above_hull_meV_per_atom": 15}, "notes_on_the_results": {"notes": ["By their coarse meshes of k-points, the list's energies can be several meV off.", "Spins are opposed in all of the Mo–Mo pairs at 3.77 Å and in none at 4.79 Å. The spins form alternating (001) layers, 2.7 Å apart.", "This is the lowest state found from 11 collinear starts. The list's distances and energies, per Mo, are from rougher runs with fewer k-points, on the structure relaxed from parallel spins. With the full k-points, and relaxed only where that promised a gain, this state lies 1.4 meV per Mo below parallel spins. Relaxing this order promised next to no gain, so its structure is the one to which the parallel start relaxed. The list leaves out further states, from −0.6 up."]}}